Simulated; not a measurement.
{"formula": "Y3CBi", "space_group": "Cmcm", "property": "electric field gradients and quadrupole couplings", "method": {"name": "r²SCAN", "program": "dft", "known_error": "In our tests on 74 crystals, none a known magnet or with a U, 83 quadrupole couplings lay typically 10% from the measured ones, but small ones can be far off, and in four salts with nearly degenerate d orbitals Fe's Mössbauer splittings were mostly 1.6 to 3 times too large."}, "notes": ["The gradients are for atoms at rest. Vzz is the tensor's principal value of largest size. A coupling is the size of eQVzz/h, for the isotope's tabulated quadrupole moment Q (Stone, IAEA, INDC(NDS)-0833, 2021, and for Bi arXiv:2503.19488). A site's number counts its element's sites in the structure's order. The gradients are calculated with harder PAW data than usual, which can change the gradients at elements other than Bi by about a tenth.", "Spin–orbit coupling is left out, which can move the gradients at and beside Bi. In our tests it moved some heavy elements' by next to nothing, and Bi's in Bi₂Se₃ by over half.", "The remaining notes are on the crystal's structure and ground state.", "r²SCAN can give a metal moments that are too large, or that the real one lacks, and can choose the wrong order."], "caution": "Some of these results are doubtful; see the notes after them.", "values": {"sites": {"Y1": {"Vzz_1e21_V_per_m2": 14.3, "asymmetry": 0.98}, "Y2": {"Vzz_1e21_V_per_m2": 5.02, "asymmetry": 0.72}, "C": {"Vzz_1e21_V_per_m2": -0.51, "asymmetry": 0.27}, "Bi": {"Vzz_1e21_V_per_m2": -8.16, "asymmetry": 1.0, "isotope": "209Bi", "quadrupole_coupling_size_MHz": 83.3, "highest_NQR_line_MHz": 12.7}}}, "structure": {"cell": {"a": 3.886, "b": 12.866, "c": 9.738}, "sites": [["Y", "4c", 0, 0.0472, 0.25], ["Y", "8f", 0, 0.3792, 0.0468], ["C", "4a", 0, 0, 0], ["Bi", "4c", 0, 0.7484, 0.25]], "relaxed_in": "r²SCAN", "starting_structure": "a calculated one from the Open Quantum Materials Database"}, "ground_state": {"method": "r²SCAN", "program": "dft", "energy_above_hull_meV_per_atom": 0, "magnetic_order": "ferromagnetic", "kind_of_order_is_decided_in_this_method": false}, "notes_on_the_results": {"notes": ["The run for the nuclei lost most of the crystal's weak moments, so its values aren't those of the magnetic state.", "By Löwdin's projections, Bi's p orbital along the axis of Vzz holds 1.30 electrons, and the two across it 1.31 each on average. These counts move charge from anions to cations, so they compare only between sites with like neighbours, and to about 0.03 electron. In our tests an imbalance of under 0.2 electron followed the gradient poorly.", "At Y1, Y2 and C, a coarser mesh of k-points may change the gradient by up to a quarter, or by 0.04 × 10²¹ V/m² where it is small.", "Where the asymmetry is near 1, Vzz's sign and axis say little.", "The remaining notes are on the crystal's structure and ground state.", "The magnetic order is undecided, since no order with opposed spins was tried."]}, "run_times": {"this_property": ["r²SCAN single point with electric field gradients, 2 runs (10 atoms, spin-polarised, 800 eV cutoff): 5.7 min (800 k-points) and 18 min (1,800 k-points) on 16 vCPUs (AMD EPYC).", "r²SCAN single point (10 atoms, 432 k-points, spin-polarised): 59 s on 16 vCPUs (AMD EPYC).", "Together these used 6.7 vCPU-hours."]}}